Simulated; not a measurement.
{"formula": "Ta5Al3", "space_group": "Cmmm", "property": "Bader charges", "method": {"name": "r²SCAN, with Bader's analysis of the density", "program": "our DFT code", "known_error": "In our tests on over 100 crystals, our DFT code's and VASP's mean charges of an element differed by 0.01 e in the median, and by about 0.3 e at most, in perchlorates, where our DFT code's match a calculation with all the electrons."}, "notes": ["Sites are numbered by element in the order of the structure's list, and are given only where an element's atoms differ by 0.05 e or more.", "A Bader charge is not an oxidation state: in a salt it's usually smaller, and in an alloy it also counts how the atoms share the space.", "Our own script averages the atoms' charges, and gives any maximum of the density on a bond between two like atoms of a non-metal or metalloid to those atoms.", "Electrons between the atoms, as in an electride, count as an atom's unless the density has a maximum there.", "The values leave out spin–orbit coupling."], "caution": "The crystal's structure or ground state is in some doubt; see the notes after the results.", "values": {"mean_charges_e": {"Ta": -0.14, "Al": 0.23}, "charges_of_unlike_sites_e": {"Ta1": -0.09, "Ta2": -0.16, "Ta3": -0.15}, "mean_basin_volumes_Å3": {"Ta": 19.1, "Al": 13.5}}, "structure": {"cell": {"a": 8.578, "b": 8.713, "c": 3.642}, "sites": [["Ta", "2a", 0, 0, 0], ["Ta", "4e", 0.25, 0.25, 0], ["Ta", "4h", 0.2565, 0, 0.5], ["Al", "2b", 0.5, 0, 0], ["Al", "4j", 0, 0.2486, 0.5]], "relaxed_in": "r²SCAN", "starting_structure": "a calculated one from the Alexandria database"}, "ground_state": {"method": "r²SCAN", "program": "our DFT code", "energy_above_hull_meV_per_atom": 72, "magnetic_order": "none"}, "notes_on_the_results": {"notes": ["The remaining notes are on the crystal's structure and ground state.", "Another structure of this formula, one from Alexandria in space group I4/mcm, lies 28 meV per atom below the crystal."]}, "run_times": {"this_property": ["Our DFT code, r²SCAN single point with Bader charges (8 atoms, 640 k-points): 1.7 min on 4 vCPUs (Intel Xeon)."]}}